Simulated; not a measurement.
{"formula": "Ce5YP6", "space_group": "C2/m", "property": "magnetic ground state among collinear orders", "method": {"name": "r²SCAN", "program": "dft", "known_error": "On compounds of Ce, Yb and the actinides in our tests, it told rightly whether a magnet has a net moment or is an antiferromagnet in 29 of 41, and gave moments to 30 of 43 that have no magnetic order. Its competing phases and elements may have used any of our builds. Put on one zero, their energies agreed within 0.13 meV per atom in nine of ten, but about one magnetic run in fifty ended in another state."}, "notes": ["The moments are spins alone, and a site's is that within a sphere whose radius is about 0.4 of its atom's shortest bond.", "A label such as Ce1 counts that element's sites, in the structure's order.", "The polarisation is averaged over about 0.1 eV.", "r²SCAN leaves the 4f electron of trivalent Ce at the Fermi level, which can make an insulator a metal. A partly filled 4f shell has several states in r²SCAN, and a calculation can end in one that is up to 0.1 eV per atom above the lowest.", "r²SCAN can give a metal moments that are too large, or that the real one lacks, and can choose the wrong order.", "The moment on Ce is the spin alone, without the orbital moment, which opposes the spin and is usually larger."], "caution": "Some of these results are doubtful; see the notes after them.", "structure": {"cell": {"a": 7.201, "b": 12.477, "c": 7.204, "beta": 109.48}, "sites": [["Ce", "2a", 0, 0, 0], ["Ce", "4g", 0, 0.3327, 0], ["Ce", "4h", 0, 0.1664, 0.5], ["Y", "2d", 0, 0.5, 0.5], ["P", "4i", 0.2535, 0, 0.7477], ["P", "8j", 0.2468, 0.3354, 0.7468]], "relaxed_in": "r²SCAN", "starting_structure": "a calculated one from the Alexandria database"}, "values": {"magnetic_order": "ferromagnetic", "kind_of_order_is_decided_in_this_method": false, "net_moment_μB_per_formula_unit": 4.43, "magnetisation_T": 0.17, "site_moments_μB": {"Ce1": 0.86, "Ce2": 0.86, "Ce3": 0.84}, "spin_polarisation_at_fermi_level_percent": 86, "list_of_orders": [{"order": "parallel spins", "energy_meV_per_magnetic_atom": 0}, {"order": "spins opposed in none of the Ce2–Ce2 pairs at 4.15 Å, half of the Ce2–Ce3 pairs at 4.16 Å and none of the Ce1–Ce2 pairs at 4.16 Å", "energy_meV_per_magnetic_atom": 0.4}, {"order": "spins opposed in half of the Ce2–Ce2 pairs at 4.15 Å, 1/4 of the Ce2–Ce3 pairs at 4.16 Å and 1/3 of the Ce1–Ce2 pairs at 4.16 Å", "energy_meV_per_magnetic_atom": 0.7}, {"order": "spins opposed in all of the Ce2–Ce2 pairs at 4.15 Å, half of the Ce2–Ce3 pairs at 4.16 Å and 2/3 of the Ce1–Ce2 pairs at 4.16 Å", "energy_meV_per_magnetic_atom": 1.2}]}, "ground_state": {"method": "r²SCAN", "program": "dft", "energy_above_hull_meV_per_atom": 5}, "notes_on_the_results": {"notes": ["By their coarse meshes of k-points, the list's energies can be several meV off.", "The magnetic order is undecided, since the lowest states are too close to rank with confidence. One of them has opposed spins and no net moment, and the values are for another.", "This is the lowest state found from 31 collinear starts. The list's distances and energies, per Ce, are from rougher runs with fewer k-points, on the structure relaxed from parallel spins. With the full k-points, and relaxed only where that promised a gain, the best other state lies 0.4 meV per Ce higher. The list leaves out further states, from +1.2 up."]}}